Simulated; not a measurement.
{"formula": "Cr2NiRh9", "space_group": "P4/mmm", "property": "magnetic ground state among collinear orders", "method": {"name": "r²SCAN", "program": "dft", "known_error": "On metals of V to Ni other than oxides and halides in our tests, it told rightly whether a magnet has a net moment or is an antiferromagnet in 82 of 96, made strong magnets' net moments 14% too large on average, and gave moments to 13 of 22 that have no magnetic order. Its competing phases and elements may have used any of our builds. Put on one zero, their energies agreed within 0.13 meV per atom in nine of ten, but about one magnetic run in fifty ended in another state."}, "notes": ["The moments are spins alone, and a site's is that within a sphere whose radius is about 0.4 of its atom's shortest bond.", "A label such as Rh1 counts that element's sites, in the structure's order.", "The polarisation is averaged over about 0.1 eV.", "Moments that are too large can reverse the polarisation's sign, as they do in iron.", "r²SCAN puts the magnetic metals Cr, Fe and Co too low in energy beside many of their compounds, so one that has been made can seem unstable, most of all where that element is among its competing phases.", "In our tests r²SCAN made most magnetic metals' net moments too large, a few by over half. A weak moment can be several times too large, and even a large one may not be real."], "caution": "Some of these results are doubtful; see the notes after them.", "values": {"magnetic_order": "ferrimagnetic", "kind_of_order_is_decided_in_this_method": true, "net_moment_μB_per_formula_unit": 1.71, "magnetisation_T": 0.12, "site_moments_μB": {"Cr": 2.69, "Ni": -0.85, "Rh1": -0.45, "Rh2": -0.31, "Rh3": -0.31, "Rh4": -0.4}, "spin_polarisation_at_fermi_level_percent": 29, "list_of_orders": [{"order": "parallel spins on Cr with Ni opposed", "energy_meV_per_magnetic_atom": 0}, {"order": "spins opposed in all of the Cr–Cr pairs at 3.77 Å, all at 3.83 Å and none at 7.49 Å", "energy_meV_per_magnetic_atom": 16.8}, {"order": "spins opposed in none of the Cr–Cr pairs at 3.77 Å, all at 3.83 Å and none at 7.49 Å", "energy_meV_per_magnetic_atom": 34}, {"order": "spins opposed in none of the Cr–Cr pairs at 3.77 Å, none at 3.83 Å and all at 7.49 Å", "energy_meV_per_magnetic_atom": 48}]}, "structure": {"cell": {"a": 3.769, "c": 11.319}, "sites": [["Cr", "2g", 0, 0, 0.3309], ["Ni", "1a", 0, 0, 0], ["Rh", "1c", 0.5, 0.5, 0], ["Rh", "2e", 0, 0.5, 0.5], ["Rh", "2h", 0.5, 0.5, 0.333], ["Rh", "4i", 0, 0.5, 0.1652]], "relaxed_in": "r²SCAN", "starting_structure": "a calculated one from the Alexandria database"}, "ground_state": {"method": "r²SCAN", "program": "dft", "energy_above_hull_meV_per_atom": 6}, "notes_on_the_results": {"notes": ["By their coarse meshes of k-points, the list's energies can be several meV off.", "Spins are opposed in all of the Cr–Ni pairs at 3.75 Å and in none of the Cr–Cr pairs at 3.77 Å.", "This is the lowest state found from 15 collinear starts. The list's distances and energies, per Cr or Ni atom, are from rougher runs with fewer k-points, on the structure relaxed from parallel spins. With the full k-points, and relaxed only where that promised a gain, the best other state whose large spins aren't parallel lies 15.4 meV per Cr or Ni atom higher. The list leaves out further states, from +54 up."]}}